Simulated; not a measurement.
{"formula": "Sr2LuWO6", "space_group": "C2/m", "property": "relaxed structure and formation energy", "method": {"name": "r²SCAN+U (U = 3 eV on W)", "program": "dft", "known_error": "On oxides and halides with a U in our tests, it missed measured formation enthalpies by 0.03 eV per atom and volumes by 1% on average. Its competing phases and elements may have used any of our builds. Put on one zero, their energies agreed within 0.13 meV per atom in nine of ten, but about one magnetic run in fifty ended in another state."}, "notes": ["A learned potential took the relaxation's first steps, and DFT finished it. No distortion of lower symmetry was looked for, except any that an order of spins or orbitals brings, so the crystal may be unstable against one.", "The values with spin–orbit coupling rest on a further run, with no atom moved and the spins started along c. All the others leave it out.", "The hull is built from a list of measured and predicted phases of these elements, in the same method. Most of those were relaxed by a learned potential and then loosely by DFT, which in a few left the potential's cell as it was.", "The energies of the metals with a U, and of O₂, F₂ and Cl₂, each have a shift that is fitted to measured formation enthalpies.", "A label such as O1 counts that element's sites, in the structure's order.", "The formation energy is relative to fcc Sr (ferromagnetic in r²SCAN, unlike the real metal; the moments lower that metal by about 8 meV per Sr atom), hcp Lu (ferromagnetic in r²SCAN, unlike the real metal; the moments lower that metal by about 25 meV per Lu atom), W's fitted energy and O₂'s fitted energy.", "Our list of phases has no other structure of this formula, so none was compared.", "Its gap is called direct or indirect in the zone of the magnetic cell, which is twice as large as the crystal's primitive cell and folds its bands.", "The formation energy isn't corrected for spin–orbit coupling.", "The gap in r²SCAN+U may be too narrow, but a U on Mo or W can also open a gap in a crystal that is really a metal.", "The magnetic orders were compared without spin–orbit coupling, which is strong on W, and can change which is lowest.", "r²SCAN+U can choose the wrong magnetic order, or give one to a crystal that really has none.", "A U can give moments to a compound with one d electron that really has none, as it does the metal SrVO₃, and VO₂, whose ions really pair."], "caution": "Some of these results are doubtful; see the notes after them.", "structure": {"cell": {"a": 9.905, "b": 5.827, "c": 5.848, "beta": 125.82}, "sites": [["Sr", "4i", 0.2484, 0, 0.7349], ["Lu", "2a", 0, 0, 0], ["W", "2d", 0, 0.5, 0.5], ["O", "4i", 0.2686, 0, 0.1885], ["O", "8j", 0.0449, 0.2587, 0.3054]], "relaxed_in": "r²SCAN+U (U = 3 eV on W)", "before_relaxation": {"source": "a calculated one, made by putting other elements into a structure from the Materials Project or the Crystallography Open Database and relaxing it with the learned potential PET-OMat", "space_group": "C2/m", "cell": {"a": 10.026, "b": 5.866, "c": 5.886, "beta": 125.79}, "sites": [["Sr", "4i", 0.2489, 0, 0.7354], ["Lu", "2a", 0, 0, 0], ["W", "2d", 0, 0.5, 0.5], ["O", "4i", 0.266, 0, 0.1858], ["O", "8j", 0.0451, 0.2573, 0.3039]]}}, "values": {"formation_energy_eV_per_atom": -3.156, "energy_above_hull_meV_per_atom": 2, "band_gap_eV": 1.29, "gap_is_direct": false, "least_direct_gap_eV": 1.35, "density_g_per_cm3": 7.65, "volume_Å3_per_atom": 13.68, "magnetic_order": "antiferromagnetic", "kind_of_order_is_decided_in_this_method": true, "net_moment_μB_per_formula_unit": 0.0, "band_gap_with_spin_orbit_eV": 1.26, "dimensions_of_bonding": 3, "is_polar": false, "nearest_neighbours_Å": {"W–O": 1.92, "Lu–O": 2.18, "Sr–O": 2.54}, "neighbours": {"Sr": "11 O (5 at 2.54 to 2.61 and 6 at 2.97 to 3.20 Å) [1 more O at 3.32 Å]", "Lu": "6 O (4 at 2.18 and 2 at 2.20 Å) [LuO₆ octahedron]", "W": "6 O (2 at 1.92 and 4 at 2.02 Å) [WO₆ octahedron]", "O1": "1 W at 1.92 Å, 1 Lu at 2.20 Å and 3 Sr (1 at 2.54 and 2 at 2.97 Å)", "O2": "1 W at 2.02 Å, 1 Lu at 2.18 Å and 4 Sr (2 at 2.59 to 2.61 and 2 at 3.16 to 3.20 Å)"}, "shortest_distances_of_other_pairs_Å": {"Sr–W": 3.48, "Sr–Lu": 3.49, "Sr–Sr": 3.99}, "lowest_mixture_of_other_formulas": [{"formula": "Sr3WO6", "space_group": "Cc", "share_of_atoms": 0.433, "formation_energy_eV_per_atom": -2.989, "structure_is_from": "the Materials Project"}, {"formula": "Sr7W4O19", "space_group": "C2/m", "share_of_atoms": 0.3, "formation_energy_eV_per_atom": -2.918, "structure_is_from": "the Materials Project"}, {"formula": "Lu2O3", "space_group": "Ia-3", "share_of_atoms": 0.25, "formation_energy_eV_per_atom": -3.949, "structure_is_from": "the Materials Project"}, {"formula": "W", "share_of_atoms": 0.017}], "energy_above_that_mixture_meV_per_atom": 2}, "notes_on_the_results": {"notes": ["Through its 11 O, Sr shares faces with 4 Sr, 3 Lu and 3 W, edges with 2 Sr, 1 Lu and 1 W, and corners with 10 Sr. Through its 6 O, Lu shares faces with 6 Sr, edges with 2 Sr, and corners with 6 W. Through its 6 O, W shares faces with 6 Sr, edges with 2 Sr, and corners with 6 Lu.", "The lowest calculated mixture of competing phases rests on the fitted energy of W, with which that metal's compounds are usually off by 0.1 eV for each of its atoms, and seldom by over 0.3. Alloys and other metal-rich compounds of W are left out in r²SCAN+U, and one of them might lower the mixture.", "Occupations of the d shells' natural orbitals, out of 1 for each spin, with U = 3 eV on W: W, majority 0.97, 0.39, 0.35, 0.30, 0.29 and minority 0.37, 0.35, 0.27, 0.26, 0.23.", "The electrons with a U may settle in several states, and this is the lowest that a search found in this cell."]}, "run_times": {"relaxation_and_ground_state": ["r²SCAN+U single point, 6 runs: from 7 s (10 atoms, 4×4×4 k-mesh, spin-polarised) to 20 s (20 atoms, 24 k-points, spin-polarised, light settings) on 4 vCPUs, summing to 70 s.", "r²SCAN+U single point, 6 runs (20 atoms, spin-polarised): from 9 s (32 k-points, light settings) to 42 s (175 k-points) on 16 vCPUs (Intel Xeon), summing to 1.7 min.", "r²SCAN+U search for the lowest filling of the orbitals, 2 runs (spin-polarised, light settings): 15 s (20 atoms, 8 k-points) and 3.4 min (10 atoms, 16 k-points) on 4 vCPUs.", "r²SCAN+U relaxation, 4 runs (10 atoms, spin-polarised): from 35 s (5×5×5 k-mesh, 5 steps) to 71 s (5×5×5 k-mesh, 17 steps) on 16 vCPUs (Intel Xeon), summing to 3.5 min.", "r²SCAN+U single point with band energies, 3 runs (20 atoms, spin-polarised): from 9 s (24 k-points, bands at 13 k-points) to 67 s (175 k-points, bands at 45 k-points) on 16 vCPUs (Intel Xeon), summing to 2.3 min.", "r²SCAN+U+SOC single point with band energies (20 atoms, 24 k-points, bands at 13 k-points): 63 s on 16 vCPUs (Intel Xeon).", "Together these used 2.6 vCPU-hours."]}}